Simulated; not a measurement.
{"formula": "C10H6CrO5", "space_group": "P-1", "property": "effective masses", "method": {"name": "r²SCAN+rVV10 without spin–orbit coupling or phonons, as the bare bands' conductivity masses, averaged over each edge's carriers at 300 K", "program": "The DFT code and BoltzTraP2 26.3.1"}, "notes": ["A carrier's mass is the harmonic mean over directions.", "The distance to the next band is the least at one k-point, among the states within 0.1 eV of the edge.", "A density-of-states mass gives the effective density of states at 300 K, and can lie under the conductivity mass where a band isn't parabolic.", "Values are capped at 50 mₑ. A heavier mass is only rough, and the interpolation's noise can make it far too light.", "Coordinates of k are in the reciprocal axes of the conventional cell.", "The remaining notes are on the crystal's structure and ground state.", "In a crystal of molecules, the gap in r²SCAN+rVV10 was typically 35 to 45% narrower than by G₀W₀ in our tests."], "structure": {"cell": {"a": 6.769, "b": 7.047, "c": 10.947, "alpha": 88.81, "beta": 82.64, "gamma": 64.46}, "sites": [["Cr", "2i", 0.1973, 0.1296, 0.2135], ["H", "2i", 0.0814, 0.4103, 0.7881], ["H", "2i", 0.1566, 0.1274, 0.487], ["H", "2i", 0.3034, 0.4801, 0.1101], ["H", "2i", 0.3851, 0.811, 0.8068], ["H", "2i", 0.4827, 0.62, 0.4223], ["H", "2i", 0.4564, 0.989, 0.6185], ["C", "2i", 0.0135, 0.3728, 0.3593], ["C", "2i", 0.0334, 0.9896, 0.2663], ["C", "2i", 0.0549, 0.4709, 0.2518], ["C", "2i", 0.0731, 0.1845, 0.0708], ["C", "2i", 0.1926, 0.2066, 0.4076], ["C", "2i", 0.2139, 0.5735, 0.5814], ["C", "2i", 0.2738, 0.4084, 0.1943], ["C", "2i", 0.4084, 0.1433, 0.3489], ["C", "2i", 0.4124, 0.8828, 0.1404], ["C", "2i", 0.4489, 0.2439, 0.2413], ["O", "2i", 0.0069, 0.7779, 0.0194], ["O", "2i", 0.0782, 0.0915, 0.6973], ["O", "2i", 0.25, 0.6775, 0.4969], ["O", "2i", 0.3674, 0.4088, 0.625], ["O", "2i", 0.4558, 0.2762, 0.904]], "relaxed_in": "r²SCAN+rVV10", "starting_structure": "a measured one from the Crystallography Open Database"}, "values": {"electron_mass_mₑ": 18, "electron_masses_by_direction_mₑ": {"at 4° from b": 10, "at 6° from the normal to the bc plane": 16, "at 3° from the normal to the ab plane": "over 50"}, "electron_density_of_states_mass_mₑ": 13, "effective_density_of_conduction_states_at_300_K_per_cm3": 1.2e+21, "conduction_bottom_at": "near k = (−0.31, 0.35, 0.3)", "distance_to_the_next_conduction_band_eV": 0.09, "hole_mass_mₑ": "over 50", "hole_masses_by_direction_mₑ": {"at 7° from c": 42, "at 12° from the normal to the ac plane": "over 50", "at 15° from a": "over 50"}, "hole_density_of_states_mass_mₑ": 27, "effective_density_of_valence_states_at_300_K_per_cm3": 3.5e+21, "valence_top_at": "Γ", "distance_to_the_next_valence_band_eV": 0.0}, "ground_state": {"method": "r²SCAN+rVV10", "program": "dft", "energy_above_hull_meV_per_atom": 338, "magnetic_order": "none"}, "notes_on_the_results": {"notes": ["Electrons, whose edge lies at a point near k = (−0.31, 0.35, 0.3): 10.4 mₑ at 4° from b, 15.7 at 6° from the normal to the bc plane and 170 at 3° from the normal to the ab plane, with a harmonic mean of 18.1. Their density-of-states mass, with all bands and valleys, is 13.1 mₑ. At the edge's own wavevector, the next band lies 0.21 eV higher. Among the states within 0.1 eV of the edge, that vertical distance falls to about 0.09 eV.", "Holes, whose edge lies at Γ: 42.3 mₑ at 7° from c, 99 at 12° from the normal to the ac plane and 120 at 15° from a, with a harmonic mean of 71. Their density-of-states mass, with all bands and valleys, is 26.6 mₑ. At the edge's own wavevector, the next band lies 0.08 eV lower. Among the states within 0.1 eV of the edge, that vertical distance falls to zero.", "The remaining notes are on the crystal's structure and ground state.", "Its volume ends 7% smaller than in the measured structure from which it began. The calculation leaves out thermal and zero-point expansion."], "on_the_method": {"known_error": "We have no test on crystals of molecules or on bands as narrow as its electrons' and holes', whose masses depend strongly on the functional, and whose real carriers often hop as small polarons."}}, "run_times": {"this_property": ["r²SCAN+rVV10 single point with band energies, 5 runs (44 atoms, 24 k-points): from 6 s (bands at 2 k-points) to 51 s (bands at 320 k-points) on 16 vCPUs, summing to 2.6 min.", "BoltzTraP2, band interpolation and Boltzmann transport (44 atoms, 8 bands, 327 irreducible k-points): 4 s on 4 vCPUs (Intel Xeon).", "Together these used 42 vCPU-minutes."]}}